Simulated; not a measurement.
{"formula": "PbCrSbO6", "space_group": "P-31c", "property": "refractive index and optical absorption", "method": {"name": "r²SCAN+U by independent particles, moved to HSE06's gap, without excitons, local fields, phonons or spin–orbit coupling", "program": "dft", "known_error": "We have no test on magnets, and in our tests on 54 other crystals with direct gaps over 1.2 eV, it missed the refractive index measured below the gap by 3% on average."}, "notes": ["HSE06 can hold up moments and open a false gap in a compound that is really a metal, as many with one d electron or a mixed valence are.", "The onsets share the error of HSE06's gap. In our tests on 44 magnetic insulators of 3d metals, HSE06 missed the measured gap, mostly an edge of absorption, by 0.7 eV on average, and was usually too wide.", "The remaining notes are on the crystal's structure and ground state.", "In our tests on oxides, the gap in r²SCAN with a U missed measured ones by 0.5 eV on average, and was about as often too wide as too narrow.", "r²SCAN+U can choose the wrong magnetic order, or give one to a crystal that really has none."], "caution": "Some of these results are doubtful; see the notes after them.", "values": {"refractive_index_at_long_wavelengths": 2.32, "electronic_permittivity": 5.38, "refractive_index_at_589_nm": 2.51, "refractive_index_at_589_nm_by_polarisation": {"across c": 2.51, "along c": 2.5}, "birefringence_at_long_wavelengths": 0.09, "birefringence_at_589_nm": 0.016, "abbe_number": null, "onset_of_direct_absorption_at_1_per_μm_eV": 1.6, "onset_above_band_gap_eV": 0.37, "onset_of_direct_absorption_at_10_per_μm_eV": 2.74, "direct_absorption_at_589_nm_per_μm": 1.8, "efficiency_of_an_ideal_solar_cell_0.5_μm_thick_by_direct_absorption_percent": 22.0}, "structure": {"cell": {"a": 5.164, "c": 9.184}, "sites": [["Pb", "2b", 0, 0, 0], ["Cr", "2c", "1/3", "2/3", 0.25], ["Sb", "2d", "2/3", "1/3", 0.25], ["O", "12i", 0.0011, 0.3558, 0.1339]], "relaxed_in": "r²SCAN+U (U = 1 eV on Cr)", "starting_structure": "a calculated one from the Alexandria database"}, "ground_state": {"method": "r²SCAN+U", "program": "dft", "energy_above_hull_meV_per_atom": 79, "magnetic_order": "antiferromagnetic"}, "notes_on_the_results": {"notes": ["Every transition is moved up by 1.04 eV, which makes the least direct gap 1.36 eV, as in HSE06. The band gap in HSE06 is 1.22 eV, and without phonons nothing is absorbed between the two.", "The transition across r²SCAN+U's least direct gap is weak: its Kane energy 2|p|²/m is 0.09 eV, as a mean over polarisations (0.13 across c and 0.00 along c). The first transition at that point whose mean Kane energy is 1 eV or more lies 1.61 eV higher.", "Some polarisation reaches 1 per μm at 1.37 eV, and at 2.22 eV all of them do, a spread of 0.85 eV. By axis, it is first reached at 1.44 eV across c and 2.22 eV along c. In between, the strongest absorption falls back to 1.9 per μm, at 1.78 eV.", "Up to 8 eV, the mean ε₂, smoothed by 0.1 eV, has peaks of 4.3 at 3.1 eV, 4.1 at 4.8 eV, 4.3 at 5.7 eV and 5.1 at 7.1 eV.", "Light of 589 nm lies above the direct gap, so the index there is the real part of a complex one, which we haven't tested and which can change fast with the wavelength. The mean index rises by 0.2456 from 656 to 486 nm, for an Abbe number of 6.1, which doesn't count, since the crystal absorbs at or near those wavelengths.", "Sunlight (AM1.5G) offers 38.9 mA/cm² above the band gap of 1.22 eV, of which a film 500 nm thick on a mirror, with no reflection at its front, absorbs 26.0 by direct transitions. With only the radiative loss of a perfect absorber with that gap, a film's efficiency would be 22.0%. That is as uncertain as the absorption near the edge.", "The shift exceeds the gap that it corrects, so the strength of the absorption near the edge is uncertain. Where that absorption is strong, the index is uncertain too, even at long wavelengths. In a magnet one shift for all transitions is crude, and those within an ion's own shell, which colour many such crystals, are missing. If p, d or f levels of Pb and Sb form a band edge, spin–orbit coupling mixes them, which can brighten a weak or forbidden transition, though not one that parity forbids, and can shrink the spread between polarisations.", "The order of its spins splits polarisations that the given structure makes alike, so the spread of the onsets is unsure, and the birefringence may owe something to that order.", "The remaining notes are on the crystal's structure and ground state.", "The ground state's band edges weren't searched for again with spin–orbit coupling, so its gap with that may be too wide."]}, "run_times": {"this_property": ["HSE06 single point with band energies (36 atoms, 16 k-points, bands at 5 k-points, spin-polarised): 2.1 min on 16 vCPUs (Intel Xeon).", "r²SCAN+U single point with independent-particle optics (36 atoms, 300 k-points, 275 bands, k·p interpolation between the k-points, spin-polarised): 7.7 min on 16 vCPUs (Intel Xeon).", "r²SCAN+U single point with independent-particle optics (36 atoms, 300 k-points, 1 k-point for the optics, 61 empty bands, spin-polarised): 66 s on 16 vCPUs (AMD EPYC).", "Together these used 2.9 vCPU-hours."]}}